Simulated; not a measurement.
{"film": "amorphous In–Ga oxide (In:Ga = 3:1)", "defect": "one added H", "series": "Added H atoms in amorphous In–Ga oxide (In:Ga = 3:1), from site to site", "method": "Plane-wave PAW DFT in our DFT code, at the one k-point (¼, ¼, ¼) and at the film's own fixed lattice. r²SCAN found the structures, with the middle of a smooth cutoff at 330 eV in the searches and then at 540 eV. HSE06, DD-PBE0 and HISS are single points at those structures, at 510 eV. DD-PBE0 has 1/ε∞ = 0.255 of exact exchange, by the film's calculated ε∞, and HISS is a double range-separated hybrid. An even number of electrons was relaxed without spin, and then tested for a lower magnetic state in r²SCAN, but in the hybrids only at saddles with a narrow gap. \"HSE06, relaxed\" is no single point, but has each structure converged again in HSE06. At each charge DFT relaxed starting structures about the site, and for a full shell that stayed there a learned potential proposed more. The lowest form at the site was taken, which needn't be the lowest in the cell. Where hops were searched, it then settled, step by step, into any lower minimum that it reaches with its electrons kept, either over less than 0.2 eV or, if that minimum is no hop away, by a way no higher than its lowest hop. Values are for the settled form unless they say otherwise. H was searched throughout one sphere, of radius 3.5 Å about an O, so its forms lie at different places. At +1 it's a hydroxyl. At −1 it was searched as H⁻ on metal, and separately as a hydroxyl beside two electrons that metals trap within 4.2 Å of the H, and a level takes the lower of those in each method unless it says otherwise. That second search mostly began by drawing two metals together as the O between them made way. It had no learned potential, hops or settling, so how fast its form arises is unknown, and charge 0 wasn't started from it. A formation energy has the Fermi level at the conduction edge, counts O from ½O₂ and H from ½H₂ at rest, and has Kumagai and Oba's correction for a charge's images. A level (q/q′) is the Fermi level at which those charges tie. Levels are counted from the same method's conduction edge in the perfect cell, with its atoms at rest, so a negative one is in the gap and a positive one in the band. That edge is at Γ, from a 2×2×2 mesh. Electrons that spread over more than a quarter of the atoms are the band's, and give no value. Atoms' shares and charges, lengths and harmonic wavenumbers are r²SCAN's. A free energy adds the ideal gas and three modes for each atom that comes or goes, and no other change in the film's vibrations or edges. To see whether the glass itself had relaxed, each full shell's form was undone, with any missing O put back in the best of up to 25 holes. A form one hop away wasn't, and may include such a gain. It's the end of one of the lowest few hops, and others may end lower. In, Ga and Zn count as bonded to O within 2.65, 2.35 and 2.5 Å, and to H within 2.45, 2.2 and 2.25. A bond to O is broken or made if it passes that by 0.15 Å on both sides. Coordinates are in Å from the O, the vacant site, the H or the middle of two H.", "film's_making": "The film is modelled by 8 cubic, periodic and stoichiometric cells of 180 atoms, with no surface and no hydrogen of their own. A learned potential cooled each from a melt, at 10 K/ps from 1,900 to 700 K, at no pressure. r²SCAN relaxed the cells to zero pressure, though a cube keeps a shear stress of about 1 GPa, and aged them: it put a vacancy (neutral, and +2) or a proton at each O, or a hydride beside each metal atom, relaxed, undid that and relaxed again, and kept any form that was over 0.04 eV lower with no O–O or metal–metal bond. A wider search can still find lower ones. A sputtered or ALD film isn't made so, and its structure may differ.", "known_errors": "At 34 sites r²SCAN's search was repeated with twice the effort and another seed. Of their 60 forms, 49 kept their energy within 0.05 eV. Seven came out lower, by up to 0.4 eV (about 30% of r²SCAN's gap), and four higher, by up to 0.75. Forms in five compositions were relaxed again in cells eight times as large, in r²SCAN at the lower cutoff and with no new search. Some bare vacancies then gave their electrons to the band, and fell by 0.4 to 1.5 eV (30% of r²SCAN's gap or more), so the small cell can hold forms that a film wouldn't. They were all three neutral ones whose filled level lay within 0.3 eV of the conduction edge, three of 13 from there to 0.7, and seven of nine at +1 within 0.6, but none of 13 deeper forms. With electrons kept at the defect, 39 levels moved by 0.05 eV (root mean square; 4% of that gap), and 81 formation energies by 0.06, but 20 others, in which more than five atoms move over 0.5 Å, by 0.18 (15%). At the same structures, 16 r²SCAN levels differed in VASP by 0.04 eV, and 40 formation energies by 0.07 (root mean squares; 3 and 5% of the gap). From each method's conduction edge, 29 levels lay on average 0.57 eV higher in r²SCAN than in the RPA with G₀W₀'s edge, and 0.40 higher in HSE06 (19 and 14% of G₀W₀'s gap). DD-PBE0's and HISS's differed from the RPA's by 2 and 5% of it (root mean squares), though their gaps are 17% wider. Those tests were made before the hydroxyl was searched at −1. With about twice the starts its energy stayed within 0.05 eV at 17 of 24 sites, fell at six, by up to 0.3 eV (about 25% of r²SCAN's gap), and rose at one, by 0.4. A site then also starts from the whole cell's other minima, which lowered about one in eight, by a median of 0.3 eV and up to 1.2. Others may be missed by as much. In cells eight times as large, 20 forms with two electrons trapped beside one H were relaxed again too. Five of the nine whose filled level lay over r²SCAN's conduction edge or within 0.3 eV of it gave them to the band, but none of 11 deeper ones. With their electrons kept, their levels moved by 0.05 eV (root mean square; 3% of r²SCAN's gap). With the hydroxyl, 13 r²SCAN levels differed in VASP by 0.02 eV (2% of the gap), and 11 lay on average 0.57 eV over the RPA's, HSE06's 0.36 over, DD-PBE0's 0.04 under and HISS's 0.06 over (19, 12, 1 and 2% of G₀W₀'s gap). The correction for images puts its whole charge at the H, which by a model of two point charges lowers its level by about 0.02 eV.", "lab_check": "We found no measured thermodynamic level or formation energy of this defect in an amorphous film, so those and their trends with composition are unchecked. r²SCAN and HSE06 make H a shallow donor in crystalline ZnO, In₂O₃ and β-Ga₂O₃, as H or muonium is observed to be, while DD-PBE0 and HISS put its (+1/−1) level 0.3 eV under β-Ga₂O₃'s conduction edge. In dense amorphous InGaZnO₄ each method makes the lowest H⁺ stabler than the lowest H⁻ up to the conduction edge, in all eight cells, and in HSE06 no neutral atom was stable at any of 58 sites, as measured carriers and muons imply. A hydroxyl beside two trapped electrons, which was searched after that check, is stabler than the cell's lowest H⁺ at the edge in one of them in DD-PBE0 and HISS, and in none in r²SCAN or HSE06. With no bar set, H⁻'s filled level there (at the 50 or so sites where it stood out from the valence band) was on average 27% shallower in HSE06 than a measured state that grows with H but may be OH's, and 3 to 6% deeper in HISS and DD-PBE0. Five of hydrogen's harmonic wavenumbers in crystalline ZnO and In₂O₃ were 5.3% from measured ones in r²SCAN (root mean square, with the stretches' anharmonicity taken out), which just misses our bar of 5%. HSE06's gap of amorphous InGaZnO₄ is 21% under measured ones, and DD-PBE0's and HISS's are 8 to 9% over.", "cell": {"atoms": "In54 Ga18 O108", "side_Å": 13.35, "film's_density_g/cm³": 6.51}, "site": "cell 3, site 103, an O that was chosen at random, apart from its cell's others", "cell's_gap_eV": {"r²SCAN": 1.28, "HSE06": 2.26, "DD-PBE0": 3.0, "HISS": 3.2, "HSE06, relaxed": 2.31}, "calculated_static_permittivity_in_the_correction": 15.0, "charges": [{"charge": "+1", "starting_structures": "53, of which 8 went to another place or bonding", "hydrogen_is": "a hydroxyl", "hydrogen": [{"nearest_O_Å": 0.994, "next_O_Å": 1.68, "between_those_O_Å": 2.59, "nearest_O's_metals": "Ga at 1.91 Å (4 O), In at 2.22 Å (6 O), In at 2.27 Å (6 O)", "Bader_charge_e": 0.62}], "from_the_chosen_site_Å": 2.87, "film's_change": {"furthest_move": "In by 1.38 Å", "move_over_0.5_Å": "1 In", "bonds_broken": "2 In–O", "bonds_made": "3 In–O"}, "atoms_within_3.5_Å_xyz": "H 0.00 0.00 0.00; O -0.99 0.05 0.08; O 1.43 -0.89 0.03; Ga -1.24 -0.93 1.70; In -1.40 -1.74 -1.26; O 0.28 -0.40 2.55; O 1.68 1.78 -1.11; In 2.63 0.78 0.55; O -1.18 0.45 -2.57; O -1.25 -2.51 0.71; In -2.47 1.25 -1.05; In 0.83 0.61 -2.87; O 0.40 -1.85 -2.48; In 1.51 -1.98 1.91; O 1.64 2.23 1.73; O -1.36 2.92 -0.72; In 2.38 -1.73 -1.60; In 0.62 3.35 -0.13", "H's_wavenumbers_cm⁻¹": [3160, 1111, 852], "formation_energy_eV": {"r²SCAN": -1.24, "HSE06": -1.11, "DD-PBE0": -0.8, "HISS": -0.79, "HSE06, relaxed": -1.07}, "of_which_the_images'_correction_in_r²SCAN_eV": 0.08}, {"charge": "0", "searched_without": "any start from the hydroxyl beside trapped electrons, which with one electron may be a form too, and the lowest", "starting_structures": "2, of which 1 trapped their charge elsewhere in the film and 1 gave electrons to the conduction band", "no_form": "r²SCAN found none here, and the hybrids weren't tried."}, {"charge": "−1", "searched_as": "H⁻ on metal", "starting_structures": "45, of which 6 went to another place or bonding and 18 gave electrons to the conduction band", "hydrogen_is": "H on metal", "hydrogen": [{"nearest_O_Å": 2.476, "its_metals": "In at 1.80 Å (5 O), In at 1.92 Å (5 O)", "Bader_charge_e": -0.43}], "from_the_chosen_site_Å": 3.23, "film's_change": {"furthest_move": "O by 1.45 Å", "move_over_0.5_Å": "2 O, 1 In and 1 Ga", "bonds_broken": "3 In–O", "bonds_made": "3 In–O"}, "atoms_within_3.5_Å_xyz": "H 0.00 0.00 0.00; In 0.14 -1.60 -0.82; In 1.36 1.21 0.61; O -0.34 1.23 2.12; O 0.72 2.07 -1.22; O -0.90 -2.14 1.25; Ga -1.08 -0.67 2.48; O 2.19 -1.74 -0.30; O 0.50 -0.68 -2.73; O -2.51 -0.01 1.42; O -2.01 -1.93 -1.48; Ga 1.21 1.07 -2.74; O 2.22 0.28 2.29; In -3.01 -1.74 0.31", "H's_wavenumbers_cm⁻¹": [1689, 866, 669], "highest_filled_Kohn–Sham_level_with_over_8%_on_H,_where_near_or_over_the_valence_edge_eV": {"r²SCAN": -1.14, "HSE06": -1.98, "DD-PBE0": -2.71, "HISS": -2.82, "HSE06, relaxed": -2.03}, "formation_energy_eV": {"r²SCAN": 1.63, "HSE06": 1.53, "DD-PBE0": 1.2, "HISS": 1.13, "HSE06, relaxed": 1.52}, "of_which_the_images'_correction_in_r²SCAN_eV": 0.09, "to_add_for_a_free_energy_eV": {"for its H, against 0.05 bar of H₂": {"100 °C": 0.32}}}, {"charge": "−1", "searched_as": "a hydroxyl beside two trapped electrons", "starting_structures": "100, of which 79 gave electrons to the conduction band, 5 went to another place or bonding and 2 trapped their charge elsewhere in the film", "hydrogen_is": "a hydroxyl", "hydrogen": [{"nearest_O_Å": 0.967, "next_O_Å": 2.02, "between_those_O_Å": 2.84, "nearest_O's_metals": "In at 2.15 Å (6 O), In at 2.27 Å (5 O)", "Bader_charge_e": 0.56}], "trapped_electrons": {"of_the_highest_filled_level": "In with 5 O has 20% (and gains 0.57 e), In with 4 O has 14% (and gains 0.41 e)", "closest_of_those_metals": "In–In at 2.97 Å, against 3.41 in the perfect film"}, "from_the_chosen_site_Å": 2.64, "film's_change": {"furthest_move": "O by 1.40 Å", "move_over_0.5_Å": "3 O and 3 In", "bonds_broken": "3 In–O", "bonds_made": "5 In–O"}, "atoms_within_3.5_Å_xyz": "H 0.00 0.00 0.00; O -0.36 -0.81 -0.40; O 1.01 1.68 -0.46; In 0.36 -2.32 0.95; O -0.52 1.41 2.10; O 1.21 -0.79 2.20; In -2.50 -0.23 -0.89; In 1.35 0.48 -2.31; In 1.47 1.56 1.70; In -1.57 2.27 0.41; O 2.67 -0.55 -1.06; O -1.24 -2.16 2.34; O 0.70 -1.33 -3.06", "H's_wavenumbers_cm⁻¹": [3701, 948, 552], "trapped_electrons'_Kohn–Sham_level_eV": {"r²SCAN": 0.14, "HSE06": -0.23, "DD-PBE0": -0.88, "HISS": -0.6, "HSE06, relaxed": -0.56}, "formation_energy_eV": {"r²SCAN": 0.92, "HSE06": 0.83, "DD-PBE0": 0.53, "HISS": 0.68, "HSE06, relaxed": 0.77}, "of_which_the_images'_correction_in_r²SCAN_eV": 0.06, "relaxed_at_+1,_in_r²SCAN_at_the_lower_cutoff": {"over_the_form_given_at_+1_eV": 0.14, "film's_furthest_atom_from_its_first_place_Å": 0.71}}], "level_(+1/−1)_from_the_conduction_edge_eV": {"r²SCAN": 1.08, "HSE06": 0.97, "DD-PBE0": 0.66, "HISS": 0.73, "HSE06, relaxed": 0.92}, "that_level_with_each_form_at_−1_eV": {"searched as H⁻ on metal": {"r²SCAN": 1.43, "HSE06": 1.32, "DD-PBE0": 1.0, "HISS": 0.96, "HSE06, relaxed": 1.29}, "searched as a hydroxyl beside two trapped electrons": {"r²SCAN": 1.08, "HSE06": 0.97, "DD-PBE0": 0.66, "HISS": 0.73, "HSE06, relaxed": 0.92}}, "stable_charge_at_the_conduction_edge,_before_any_hop": {"r²SCAN": "+1", "HSE06": "+1", "DD-PBE0": "+1", "HISS": "+1", "HSE06, relaxed": "+1"}, "those_methods_agree_on_it": true, "notes": ["In the second form at −1, in r²SCAN and HSE06, the highest filled level lies over the conduction edge or within 0.3 eV of it, so in a larger cell the band may take its electrons."], "note_on_the_runs": "A run of rough relaxations has up to four, with the time of all and the steps of the longest.", "run_times": ["rough r²SCAN relaxations of a search, in our DFT code, 29 runs (180 to 181 atoms): 38 to 680 s each on 8 vCPUs (AMD EPYC, Intel Xeon).", "relaxations with a learned potential, and not DFT, 2 runs (181 atoms): 8 s each on one shared H100.", "r²SCAN relaxation and single point, in our DFT code, 4 runs (180 to 181 atoms): 253 to 720 s each on 8 vCPUs (AMD EPYC, Intel Xeon).", "single points in HSE06, DD-PBE0, HISS, with the search for lower states, in our DFT code, 3 runs (181 atoms): 43 to 88 s each on one H100.", "HSE06 relaxation and single point, in our DFT code, 3 runs (181 atoms): 24 to 30 s each on one H100.", "r²SCAN force constants by finite differences, in our DFT code, 3 runs (181 atoms): 233 to 1,046 s each on 8 vCPUs (AMD EPYC, Intel Xeon).", "rough r²SCAN relaxations of a search, in our DFT code, 29 runs (180 to 181 atoms): 169 to 4,317 s each on 4 vCPUs (AMD EPYC, Intel Xeon).", "the molecule H₂ in each method, in our DFT code (2 atoms): 44 s on one H200.", "single points in HSE06, DD-PBE0, HISS, with the search for lower states, in our DFT code (180 atoms): 824 s on 16 vCPUs (AMD EPYC).", "HSE06 relaxation and single point, in our DFT code (180 atoms): 433 s on 16 vCPUs (AMD EPYC).", "single points in r²SCAN, HSE06, DD-PBE0, HISS, with the search for lower states, in our DFT code (180 atoms): 4,662 s on 32 vCPUs (Intel Xeon).", "single points in HSE06, with the search for lower states, in our DFT code (180 atoms): 46 s on one H100."]}